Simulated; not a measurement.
{"formula": "W2Rh3Ir3", "space_group": "P-6m2", "property": "Mössbauer parameters", "of": {"nucleus": "193Ir"}, "method": {"name": "r²SCAN", "program": "dft", "known_error": "These runs use's own PAW data, which differ from the ground state's."}, "notes": ["Spin–orbit coupling is left out, which can move the gradients at and beside W and Ir. In our tests it moved some heavy elements' by next to nothing, and Bi's in Bi₂Se₃ by over half.", "Where the asymmetry is near 1, the signs and Vzz's axis say little."], "values": {"sites": {"Ir": {"isomer_shift_mm_per_s": 0.67, "quadrupole_splitting_mm_per_s": -0.62, "Vzz_1e21_V_per_m2": -3.53, "asymmetry": 0.94, "Vzz_axis": "along c"}}}, "structure": {"cell": {"a": 5.486, "c": 4.371}, "sites": [["W", "1a", 0, 0, 0], ["W", "1d", "1/3", "2/3", 0.5], ["Rh", "3j", 0.4997, 0.5003, 0], ["Ir", "3k", 0.8325, 0.1675, 0.5]], "relaxed_in": "r²SCAN", "starting_structure": "a calculated one from the Open Quantum Materials Database"}, "ground_state": {"method": "r²SCAN", "program": "dft", "energy_above_hull_meV_per_atom": 0, "magnetic_order": "none"}, "notes_on_the_results": {"notes": ["The parameters are for atoms at rest. Velocities are for the γ ray of 73 keV. The splitting has the sign of eQVzz, for the ground level's tabulated quadrupole moment Q of +751 mb (Stone, IAEA, INDC(NDS)-0833, 2021).", "By Löwdin's projections in the DFT code, Ir's d orbitals hold 7.86 electrons, and dxy + dx²−y² − (dxz + dyz)/2 − dz² is 0.00, with z along the axis of Vzz. These counts move charge from anions to cations, so they compare only between sites with like neighbours, and to about 0.03 electron. A positive imbalance makes Vzz more positive, but uneven p orbitals, which aren't counted, often outweigh it.", "The isomer shift is against Ir metal, from the density at the nucleus by a straight line that is fitted to the measured shifts of 7 sites. So few sites make the known error itself unsure, and five of them are complex ions, which we calculated in salts of our own choice."]}, "run_times": {"this_property": ["r²SCAN single point with electric field gradients (8 atoms, 4,275 k-points): 2.1 min on 4 vCPUs (Intel Xeon).", "r²SCAN single point with electric field gradients on a coarser k-mesh as a check (8 atoms, 2,160 k-points): 42 s on 4 vCPUs (Intel Xeon).", "r²SCAN single point (8 atoms, 891 k-points): 20 s on 4 vCPUs (AMD EPYC).", "Together these used 12 vCPU-minutes."]}}